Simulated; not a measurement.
{"formula": "Cs3NiF7", "space_group": "P4/mbm", "property": "surface energy and band edges", "of": {"face": "(1 0 0)", "termination": "Cs, with F at 0.33 Å beneath it as cut"}, "method": {"name": "r²SCAN+U (U = 2.4 eV on Ni) on a slab, with HSE06 for the band edges that are marked so", "program": "dft", "known_error": "In our tests on ten faces, ionisation energies were on average 0.4 eV off in HSE06 and 0.8 in r²SCAN, and up to 1.1 and 1.7 too low (MgO), and seven faces' affinities 0.3 and 0.4 eV off on average, and up to 0.9 and 1.2; the surface energy is untested. No slab in those tests had a U."}, "notes": ["The cut breaks 23.4 Cs–F (2.99 to 3.60 Å) bonds per nm², for the two new faces together.", "With a U, the d or f electrons at a face may have several states, and no other was sought.", "The slab is bare and stoichiometric. A learned potential (PET-OMat) chose its cut and starting positions, from which r²SCAN+U relaxed it, with its middle held. A reconstruction may have been missed.", "The remaining notes are on the crystal's structure and ground state.", "In a compound of low-spin Fe, Co or Ni without moments, the gap in r²SCAN+U can be too wide as well as too narrow."], "caution": "Some of these results are doubtful; see the notes after them.", "structure": {"cell": {"a": 8.281, "c": 6.197}, "sites": [["Cs", "2a", 0, 0, 0], ["Cs", "4h", 0.1915, 0.6915, 0.5], ["Ni", "2d", 0, 0.5, 0], ["F", "2b", 0, 0, 0.5], ["F", "4g", 0.1519, 0.6519, 0], ["F", "8k", 0.3927, 0.8927, 0.2039]], "relaxed_in": "r²SCAN+U (U = 2.4 eV on Ni)", "starting_structure": "a measured one from the Crystallography Open Database", "slab": {"atoms": 66, "thickness_A": 24.8, "surface_cell": {"a": 6.2, "b": 8.28, "gamma": 90.0}}}, "values": {"surface_energy_J_per_m2": 0.18, "ionisation_energy_eV": 6.06, "electron_affinity_eV": 4.77, "ionisation_energy_hse06_eV": 7.07, "electron_affinity_hse06_eV": 4.3, "gap_at_face_eV": 1.29, "tensile_surface_stress_averaged_over_directions_N_per_m": 0.2, "outer_atoms_move_out_from_slab_middle_A": {"Cs": -0.06}}, "ground_state": {"method": "r²SCAN+U", "program": "dft", "energy_above_hull_meV_per_atom": 0, "magnetic_order": "none"}, "notes_on_the_results": {"notes": ["The band edges in HSE06 rest on its gap for the crystal, of 2.77 eV. If this gap lies between the filled and the empty d levels of Ni, HSE06 may overstate it, since in pyrite it sets such levels over 1 eV farther apart than GW does (Zhang and Jiang, 2021, Front. Chem. 9, 747972)."]}, "run_times": {"this_property": ["The learned potential PET-OMat, first guess at the structure, which DFT may not use (22 atoms): 11 s on 4 vCPUs (AMD EPYC).", "The learned potential PET-OMat, screening and relaxations of candidate slabs, 3 runs (at most 128 atoms): from 2.0 min (1 face) to 9.3 min (13 faces) on 16 vCPUs (AMD EPYC), summing to 14 min.", "r²SCAN+U relaxation in a fixed cell, 6 runs (cell with vacuum): from 35 s (44 atoms, 6 k-points, 7 steps) to 6.9 min (110 atoms, 8 k-points, 5 steps) on 16 vCPUs (Intel Xeon), summing to 12 min.", "r²SCAN+U single point, 11 runs: from 23 s (44 atoms, 12 k-points, cell with vacuum) to 7.0 min (110 atoms, 27 k-points, cell with vacuum) on 16 vCPUs (Intel Xeon), summing to 26 min.", "r²SCAN+U single point, 6 runs: from 19 s (22 atoms, 36 k-points) to 70 s (44 atoms, 4 k-points, cell with vacuum) on 4 vCPUs (Intel Xeon), summing to 3.9 min.", "r²SCAN+U single point with band energies, 3 runs (cell with vacuum): from 1.9 min (66 atoms, 8 k-points, bands at 14 k-points) to 5.4 min (110 atoms, 10 k-points, bands at 10 k-points) on 16 vCPUs (Intel Xeon), summing to 9.9 min.", "r²SCAN+U single point with band energies, 2 runs (22 atoms, bands at 1 k-point): 15 s (16 k-points) and 22 s (54 k-points) on 4 vCPUs (Intel Xeon).", "HSE06 single point with band energies (22 atoms, 54 k-points, bands at 1 k-point): 52 s on 16 vCPUs (Intel Xeon).", "HSE06 single point, 3 runs (cell with vacuum): from 55 s (44 atoms, 4 k-points) to 4.7 min (66 atoms, 3 k-points) on 16 vCPUs (Intel Xeon), summing to 7.7 min.", "Together these used 19 vCPU-hours.", "These runs were for 4 cuts of its faces together."]}}